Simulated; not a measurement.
{"what": "the Hf 4f XPS line, atom by atom", "series": ["the Hf 4f line in this stack, by the atom's bonds and depth, with typical atoms of the commonest and the most unlike bondings", "the core lines of amorphous HfO₂ between electrodes, by the electrode", "the Hf 4f line of Hf in each bonding at an interface, from that of the amorphous HfO₂ there, by the stack"], "stack": "amorphous HfO₂ between Pt(111) electrodes", "model": "The clean cell has 213 atoms and an area of 101 Å², with sides of 10.0 and 10.0 Å. It repeats the electrode and the oxide with no vacuum, so it's a shorted capacitor with two interfaces, whose outer planes of metal are 19.1 Å apart. The electrode is 5 atomic planes of fcc Pt(111). It has r²SCAN's lattice. The oxide has its exact formula, with no further oxygen for the electrode. So thin a glass lies partly in layers along the electrodes. The learned potential PET-MAD melted the oxide and cooled it over 19 ps to its bulk's density, with springs that kept the electrode whole and the layers from mixing. r²SCAN took the lowest of 3 such stacks, tried 28 local disturbances on it (none of the last round lowered it by over 0.06 eV), and relaxed its atoms and period. It is one model, and a real interface has many structures. A barrier comes from a straight line through the oxide's inner potentials, extended towards the metal, though in a glass they can bend. ", "method": "XPS binding energies by ΔSCF in VASP 6.6.1, with plane waves to 420 eV and PAW potentials, in the meta-GGA r²SCAN, the meta-GGA LAK and the GGA PBEsol, each self-consistent. A binding energy is the total energy with one core electron taken from one atom, less the ground state's, with the atoms held. The valence electrons relax about the hole. The hole is spherical and has no spin, and the other core electrons are frozen, so there are no multiplets, spin–orbit splittings, satellites or widths. The structures were relaxed beforehand in our DFT code's r²SCAN. The runs have the one k-point (¼, ¼, 0), 0.2 eV of Gaussian smearing and no spin. The electron goes to the Fermi level, so the cell stays neutral. The hole's periodic images are removed by this study's own model of a Gaussian charge between grounded plates, with the oxide's calculated optical permittivity. The metal's electrons screen the hole, partly on its own atom, whose gain is counted in the bands within about 1 eV of the Fermi level. Holes are made only in the metal and within about 5.5 Å of it, since in so small a cell a further one and its images can pull the oxide's conduction band down to the Fermi level. The PAW files are Hf_sv_GW, O and Pt_sv_GW. Where mixing didn't settle, a run went on by direct minimisation, and any error from FEXCP is that first try's.", "known_errors": "Against measurements, this study's HSE06 values (r²SCAN's at metals) were off on average by 0.32 eV (28.4%) in 55 shifts of atoms at interfaces or defects (with the right sign in 50 of the 51 of 0.3 eV or more), 0.33 eV (12.1%) in 16 shifts between layers (with the right sign in 16 of the 16 of 0.3 eV or more) and 0.42 eV (42% of a typical shift of 1 eV) in 38 lines counted from another element's or from a metal's Fermi level. Our marks are 25% with nine right signs in ten for each of the first two groups, and 0.5 eV for the third. By those, the first misses. Without GeO₂'s values, whose miss led us to change Ge's PAW file, the first group was 0.29 eV (26.6%) off, and the first misses. 49 more measured values have no calculated one. A measured peak's assignment to a bonding is itself often inferred, and some were measured on another shell, as Ga's and Ge's 3d. As a test of the frozen core, HSE06's shifts between gas molecules were set against all-electron ΔSCF in PySCF: Hf 4f was, on average over 3 shifts, 0.29 eV (21%) too large. The oxide's binding energies include this model's interface dipole, and are probably too high: against 18 measurements, such stacks' barriers for electrons in our DFT code's HSE06 were 0.8 eV off on average (25%) with oxidised interfaces and 1.3 eV (42%) with stoichiometric ones, mostly too low. In r²SCAN, in two stacks on Ru, a 4 × 4 mesh of k-points lowered the metal's line by 0.12 to 0.13 eV, which can be most of a metal atom's shift, and six of the oxide's by up to 0.06 eV (6% of a shift of 1 eV). In four stacks, twice the area moved eight of the oxide's lines by −0.07 to +0.12 eV. It raised most those whose hole draws part of an electron into the oxide, as happens where the barrier is low. ", "conventions": "A shift is positive where the binding energy is higher, and counts from a layer's mean line in the clean stack: Hf 4f from that of the amorphous HfO₂. A mean line is that of the layer's regular inner atoms, with their mean initial state and the mean screening of up to three of them. In the oxide they are those 3 to 5.5 Å from the metal, which screens them more than it would a thick film, and so unevenly that this zero is uncertain by a few tenths of an eV. A shift's initial-state part is that of the core's Kohn–Sham level in the ground state, and its final-state part is the rest, which comes from how the hole is screened. Each binding energy is calculated as a difference from the same line in a gas. A shift uses no measured value. Bader charges are our DFT code's, in r²SCAN, without the hole. Atoms keep their numbers in the clean stack. A depth counts from the plane that divides two layers, which an interface's own atoms can lie on either side of.", "mean_lines": [{"line": "Hf 4f", "layer": "amorphous HfO₂", "inner_atoms": 11, "of_which_a_hole_counts_in_the_mean": 3, "shift_eV": "the zero", "Hf 4f binding energy from the Fermi level, less that of gaseous HfF₄ from the vacuum, eV": {"r²SCAN": -9.29, "LAK": -9.13, "PBEsol": -9.24}, "standard_deviation_of_their_initial_state_shifts_in_PBEsol_eV": 0.17, "part of the line that is screening by the other layers, in the continuum model, eV": -0.25}], "atoms_with_a_hole": [{"atom": "Hf96", "place": "2.3 Å into the amorphous HfO₂ from the electrode's outer plane at interface 1", "bonds_angstrom": {"O150": 2.02, "O98": 2.025, "O174": 2.163, "O99": 2.182, "O159": 2.188, "Pt64": 2.632, "Pt75": 3.388}, "bader_charge": 2.54, "Hf 4f shift, eV": {"r²SCAN": -0.54, "LAK": -0.58, "PBEsol": -0.47}, "parts_of_PBEsol's_shift_eV": {"initial_state": -0.05, "final_state": -0.42}, "Hf 4f binding energy from the Fermi level, less that of gaseous HfF₄ from the vacuum, eV": {"r²SCAN": -9.83, "LAK": -9.7, "PBEsol": -9.71}, "its_gain_of_electrons_with_the_hole_in_r²SCAN": 0.11}, {"atom": "Hf154", "place": "2.9 Å into the amorphous HfO₂ from the electrode's outer plane at interface 1", "bonds_angstrom": {"O115": 2.039, "O128": 2.041, "O86": 2.066, "O76": 2.084, "O113": 2.127, "O77": 2.164}, "bader_charge": 2.65, "Hf 4f shift, eV": {"r²SCAN": -0.62, "LAK": -0.62, "PBEsol": -0.61}, "parts_of_PBEsol's_shift_eV": {"initial_state": -0.4, "final_state": -0.21}, "Hf 4f binding energy from the Fermi level, less that of gaseous HfF₄ from the vacuum, eV": {"r²SCAN": -9.9, "LAK": -9.74, "PBEsol": -9.85}, "its_gain_of_electrons_with_the_hole_in_r²SCAN": 0.11}, {"atom": "Hf79", "place": "3.0 Å into the amorphous HfO₂ from the electrode's outer plane at interface 1", "bonds_angstrom": {"O87": 2.046, "O213": 2.09, "O161": 2.103, "O127": 2.131, "O77": 2.151, "O86": 2.44, "Pt70": 2.987, "Pt69": 3.431}, "bader_charge": 2.62, "Hf 4f shift, eV": {"r²SCAN": -0.03, "LAK": -0.05, "PBEsol": -0.02}, "parts_of_PBEsol's_shift_eV": {"initial_state": 0.27, "final_state": -0.29}, "Hf 4f binding energy from the Fermi level, less that of gaseous HfF₄ from the vacuum, eV": {"r²SCAN": -9.32, "LAK": -9.17, "PBEsol": -9.26}, "its_gain_of_electrons_with_the_hole_in_r²SCAN": 0.12}, {"atom": "Hf204", "place": "4.0 Å into the amorphous HfO₂ from the electrode's outer plane at interface 1", "bonds_angstrom": {"O144": 2.065, "O199": 2.087, "O174": 2.1, "O161": 2.111, "O127": 2.137, "O110": 2.246, "O150": 2.764}, "bader_charge": 2.71, "Hf 4f shift, eV": {"r²SCAN": -0.01, "LAK": -0.02, "PBEsol": 0.01}, "parts_of_PBEsol's_shift_eV": {"initial_state": 0.06, "final_state": -0.05}, "Hf 4f binding energy from the Fermi level, less that of gaseous HfF₄ from the vacuum, eV": {"r²SCAN": -9.29, "LAK": -9.15, "PBEsol": -9.23}, "its_gain_of_electrons_with_the_hole_in_r²SCAN": 0.04}, {"atom": "Hf185", "place": "5.5 Å into the amorphous HfO₂ from the electrode's outer plane at interface 1", "bonds_angstrom": {"O202": 2.067, "O101": 2.09, "O156": 2.091, "O87": 2.095, "O142": 2.162, "O103": 2.32, "O213": 2.374}, "bader_charge": 2.73, "Hf 4f shift, eV": {"r²SCAN": 0.21, "LAK": 0.2, "PBEsol": 0.2}, "parts_of_PBEsol's_shift_eV": {"initial_state": 0.2, "final_state": 0.0}, "Hf 4f binding energy from the Fermi level, less that of gaseous HfF₄ from the vacuum, eV": {"r²SCAN": -9.08, "LAK": -8.93, "PBEsol": -9.04}, "its_gain_of_electrons_with_the_hole_in_r²SCAN": 0.06}, {"atom": "Hf198", "place": "5.5 Å into the amorphous HfO₂ from the electrode's outer plane at interface 2", "bonds_angstrom": {"O189": 2.055, "O88": 2.073, "O177": 2.109, "O206": 2.141, "O208": 2.148, "O116": 2.199, "O157": 2.272}, "bader_charge": 2.73, "Hf 4f shift, eV": {"r²SCAN": -0.21, "LAK": -0.21, "PBEsol": -0.18}, "parts_of_PBEsol's_shift_eV": {"initial_state": -0.23, "final_state": 0.05}, "Hf 4f binding energy from the Fermi level, less that of gaseous HfF₄ from the vacuum, eV": {"r²SCAN": -9.49, "LAK": -9.34, "PBEsol": -9.42}, "its_gain_of_electrons_with_the_hole_in_r²SCAN": 0.01}, {"atom": "Hf178", "place": "3.3 Å into the amorphous HfO₂ from the electrode's outer plane at interface 2", "bonds_angstrom": {"O194": 2.04, "O117": 2.063, "O181": 2.111, "O91": 2.156, "O114": 2.195, "O82": 2.323, "Pt2": 3.435}, "bader_charge": 2.67, "Hf 4f shift, eV": {"r²SCAN": 0.07, "LAK": 0.06, "PBEsol": 0.08}, "parts_of_PBEsol's_shift_eV": {"initial_state": 0.35, "final_state": -0.27}, "Hf 4f binding energy from the Fermi level, less that of gaseous HfF₄ from the vacuum, eV": {"r²SCAN": -9.21, "LAK": -9.07, "PBEsol": -9.16}, "its_gain_of_electrons_with_the_hole_in_r²SCAN": 0.16}, {"atom": "Hf85", "place": "2.3 Å into the amorphous HfO₂ from the electrode's outer plane at interface 2", "bonds_angstrom": {"O116": 1.938, "O162": 1.99, "O155": 2.064, "O91": 2.14, "Pt5": 2.633}, "bader_charge": 2.53, "Hf 4f shift, eV": {"r²SCAN": -0.61, "LAK": -0.65, "PBEsol": -0.54}, "parts_of_PBEsol's_shift_eV": {"initial_state": -0.09, "final_state": -0.45}, "Hf 4f binding energy from the Fermi level, less that of gaseous HfF₄ from the vacuum, eV": {"r²SCAN": -9.9, "LAK": -9.78, "PBEsol": -9.78}, "its_gain_of_electrons_with_the_hole_in_r²SCAN": 0.09}], "agreement_of_the_functionals_on_those_shifts": {"margin": 0.1, "all methods": {"on_each_atom's_sign": {"agree": 5, "disagree": 0, "too_close_to_tell": 3}, "on_each_pair's_order": {"agree": 22, "disagree": 0, "too_close_to_tell": 6}}, "LAK against r²SCAN": {"on_each_atom's_sign": {"agree": 5, "disagree": 0, "too_close_to_tell": 3}, "on_each_pair's_order": {"agree": 22, "disagree": 0, "too_close_to_tell": 6}, "mean_difference": -0.0162, "mean_absolute_difference_as_percent_of_the_mean_size": 5.7, "mean_absolute_difference_in_changes_between_atoms_as_percent_of_their_mean_size": 4.6}, "PBEsol against r²SCAN": {"on_each_atom's_sign": {"agree": 5, "disagree": 0, "too_close_to_tell": 3}, "on_each_pair's_order": {"agree": 22, "disagree": 0, "too_close_to_tell": 6}, "mean_difference": 0.0263, "mean_absolute_difference_as_percent_of_the_mean_size": 10.0, "mean_absolute_difference_in_changes_between_atoms_as_percent_of_their_mean_size": 8.5}}, "PBEsol's initial-state shifts of all the Hf atoms, with no hole": [{"layer": "amorphous HfO₂", "bonded_to": "five O", "atoms": 1, "mean_eV": -0.1}, {"layer": "amorphous HfO₂", "bonded_to": "six O", "atoms": 7, "mean_eV": -0.23, "range_eV": [-0.64, 0.15]}, {"layer": "amorphous HfO₂", "bonded_to": "seven O", "atoms": 25, "mean_eV": -0.06, "range_eV": [-0.74, 0.63]}, {"layer": "amorphous HfO₂", "bonded_to": "eight O", "atoms": 3, "mean_eV": 0.01, "range_eV": [-0.33, 0.38]}, {"layer": "amorphous HfO₂", "bonded_to": "six O and one Pt", "atoms": 3, "mean_eV": 0.17, "range_eV": [-0.08, 0.35]}, {"layer": "amorphous HfO₂", "bonded_to": "six O and two Pt", "atoms": 1, "mean_eV": 0.27}, {"layer": "amorphous HfO₂", "bonded_to": "five O and one Pt", "atoms": 1, "mean_eV": 0.34}, {"layer": "amorphous HfO₂", "bonded_to": "five O and two Pt", "atoms": 3, "mean_eV": -0.12, "range_eV": [-0.21, -0.05]}, {"layer": "amorphous HfO₂", "bonded_to": "four O and one Pt", "atoms": 1, "mean_eV": -0.09}, {"layer": "amorphous HfO₂", "bonded_to": "four O and two Pt", "atoms": 1, "mean_eV": -0.06}], "median minutes for one hole on 32 CPUs, with each functional starting from the last one's orbitals": {"PBEsol": 22.3, "r²SCAN": 19.6, "LAK": 21.3}, "run_times": ["single points of the ground state in VASP, in PBEsol, then r²SCAN, then LAK (213 atoms): 6,409 s on 32 vCPUs (AMD EPYC).", "single points with a core hole in VASP, in PBEsol, then r²SCAN, then LAK, 8 runs (213 atoms): 3,023 to 5,311 s each on 32 vCPUs (AMD EPYC, Intel Xeon)."]}